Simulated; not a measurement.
{"series": "The ions of VOₙBr, in the gas", "what_changes": "the number of O ligands, n", "about": "These values are gathered from the members' own records, and the series may have further members that aren't given here. A pair of members is compared in the methods that have both. The methods disagree on it if two put it in opposite orders, each by more than any stated margin, and it's otherwise too close to tell if one is within that margin. Signs are counted likewise. A percentage is null where the mean size is within the margin. Agreement between methods doesn't show that they're right.", "quantities": [{"quantity": "the vertical ionisation energy, in eV", "methods_and_checks": ["Single points in PySCF, in a triple-zeta basis with diffuse functions (quadruple zeta for CCSD(T)), on ωB97X-D3(BJ) structures, with a shared spin–orbit shift and, unless the value is vertical, zero-point energy. A member may never have been made. The check that follows covers only the members that are marked as within it. On 24 measured vertical ionisation energies of transition metals' compounds (d⁰ and d¹⁰ halides and oxides, metallocenes and two carbonyls), ωB97M-V is off by a mean of 0.22 eV (2.3%), which passes the limit of 5% that was set beforehand, as do its trends."], "members": [{"member": "VBr", "note": "In r²SCAN-D4, VBr⁺ at the neutral's structure slid away from the electronic state that it started in. The lowest state of VBr⁺ at the neutral's structure differs from the neutral's by more than one electron's orbital, so a spectrum's first strong band may be another's.", "ωB97M-V": 7.45, "PBE0-D3(BJ)": 7.52, "r²SCAN-D4": 7.51, "B2GP-PLYP-D3(BJ)": 7.38, "CCSD(T)": 7.43}, {"member": "VOBr", "note": "In the reference determinant of B2GP-PLYP-D3(BJ), VOBr⁺ at the neutral's structure is a mixture of spins (⟨S²⟩ is 1.11, against 0.75 for a pure doublet), which makes B2GP-PLYP-D3(BJ) less sure.", "ωB97M-V": 9.41, "PBE0-D3(BJ)": 9.29, "r²SCAN-D4": 8.86, "B2GP-PLYP-D3(BJ)": 9.37, "CCSD(T)": 9.08}, {"member": "VO2Br", "ωB97M-V": 11.15, "PBE0-D3(BJ)": 11.04, "r²SCAN-D4": 10.84, "B2GP-PLYP-D3(BJ)": 11.02, "CCSD(T)": 11.1}], "agreement": {"margin": 0.05, "all methods": {"on_each_member's_sign": {"agree": 3, "disagree": 0}, "on_each_pair's_order": {"agree": 3, "disagree": 0}}, "PBE0-D3(BJ) against ωB97M-V": {"on_each_member's_sign": {"agree": 3, "disagree": 0}, "on_each_pair's_order": {"agree": 3, "disagree": 0}, "mean_difference": -0.0533, "mean_absolute_difference_as_percent_of_the_mean_size": 1.1, "mean_absolute_difference_in_changes_between_members_as_percent_of_their_mean_size": 5.1}, "r²SCAN-D4 against ωB97M-V": {"on_each_member's_sign": {"agree": 3, "disagree": 0}, "on_each_pair's_order": {"agree": 3, "disagree": 0}, "mean_difference": -0.267, "mean_absolute_difference_as_percent_of_the_mean_size": 3.3, "mean_absolute_difference_in_changes_between_members_as_percent_of_their_mean_size": 16.5}, "B2GP-PLYP-D3(BJ) against ωB97M-V": {"on_each_member's_sign": {"agree": 3, "disagree": 0}, "on_each_pair's_order": {"agree": 3, "disagree": 0}, "mean_difference": -0.08, "mean_absolute_difference_as_percent_of_the_mean_size": 0.9, "mean_absolute_difference_in_changes_between_members_as_percent_of_their_mean_size": 2.4}, "CCSD(T) against ωB97M-V": {"on_each_member's_sign": {"agree": 3, "disagree": 0}, "on_each_pair's_order": {"agree": 3, "disagree": 0}, "mean_difference": -0.133, "mean_absolute_difference_as_percent_of_the_mean_size": 1.4, "mean_absolute_difference_in_changes_between_members_as_percent_of_their_mean_size": 8.4}}}, {"quantity": "the adiabatic ionisation energy, in eV", "methods_and_checks": ["Single points in PySCF, in a triple-zeta basis with diffuse functions (quadruple zeta for CCSD(T)), on ωB97X-D3(BJ) structures, with a shared spin–orbit shift and, unless the value is vertical, zero-point energy. A member may never have been made. Each ion has the lowest form that any start reached. Other isomers weren't searched for, and may lie lower. The check that follows covers only the members that are marked as within it. On 23 measured adiabatic ionisation energies of transition metals' compounds (small oxides, carbonyls, Cp compounds and three monofluorides), ωB97M-V is off by a mean of 0.22 eV (2.9%), which passes the limit of 5% that was set beforehand, as do its trends."], "members": [{"member": "VBr", "note": "In r²SCAN-D4, VBr⁺ slid away from the electronic state that it started in.", "ωB97M-V": 7.38, "PBE0-D3(BJ)": 7.44, "r²SCAN-D4": 7.41, "B2GP-PLYP-D3(BJ)": 7.32, "CCSD(T)": 7.35}, {"member": "VOBr", "ωB97M-V": 8.84, "PBE0-D3(BJ)": 8.73, "r²SCAN-D4": 8.31, "B2GP-PLYP-D3(BJ)": 8.4, "CCSD(T)": 8.6}, {"member": "VO2Br", "note": "In the reference determinant of B2GP-PLYP-D3(BJ), VO2Br⁺ is a mixture of spins (⟨S²⟩ is 0.94, against 0.75 for a pure doublet), which makes B2GP-PLYP-D3(BJ) less sure.", "ωB97M-V": 10.67, "PBE0-D3(BJ)": 10.7, "r²SCAN-D4": 10.65, "B2GP-PLYP-D3(BJ)": 10.92, "CCSD(T)": 10.64}], "agreement": {"margin": 0.05, "all methods": {"on_each_member's_sign": {"agree": 3, "disagree": 0}, "on_each_pair's_order": {"agree": 3, "disagree": 0}}, "PBE0-D3(BJ) against ωB97M-V": {"on_each_member's_sign": {"agree": 3, "disagree": 0}, "on_each_pair's_order": {"agree": 3, "disagree": 0}, "mean_difference": -0.00667, "mean_absolute_difference_as_percent_of_the_mean_size": 0.7, "mean_absolute_difference_in_changes_between_members_as_percent_of_their_mean_size": 5.2}, "r²SCAN-D4 against ωB97M-V": {"on_each_member's_sign": {"agree": 3, "disagree": 0}, "on_each_pair's_order": {"agree": 3, "disagree": 0}, "mean_difference": -0.173, "mean_absolute_difference_as_percent_of_the_mean_size": 2.2, "mean_absolute_difference_in_changes_between_members_as_percent_of_their_mean_size": 17.0}, "B2GP-PLYP-D3(BJ) against ωB97M-V": {"on_each_member's_sign": {"agree": 3, "disagree": 0}, "on_each_pair's_order": {"agree": 3, "disagree": 0}, "mean_difference": -0.0833, "mean_absolute_difference_as_percent_of_the_mean_size": 2.8, "mean_absolute_difference_in_changes_between_members_as_percent_of_their_mean_size": 21.0}, "CCSD(T) against ωB97M-V": {"on_each_member's_sign": {"agree": 3, "disagree": 0}, "on_each_pair's_order": {"agree": 3, "disagree": 0}, "mean_difference": -0.1, "mean_absolute_difference_as_percent_of_the_mean_size": 1.1, "mean_absolute_difference_in_changes_between_members_as_percent_of_their_mean_size": 6.4}}}, {"quantity": "the adiabatic electron affinity, in eV", "methods_and_checks": ["Single points in PySCF, in a triple-zeta basis with diffuse functions (quadruple zeta for CCSD(T)), on ωB97X-D3(BJ) structures, with a shared spin–orbit shift and, unless the value is vertical, zero-point energy. A member may never have been made. Each ion has the lowest form that any start reached. Other isomers weren't searched for, and may lie lower. The check that follows covers only the members that are marked as within it. On 36 measured adiabatic electron affinities of transition metals' compounds (mostly oxides and carbonyls, with only two halides), ωB97M-V is off by a mean of 0.20 eV (9.8%), which passes the limit of 12% that was set beforehand, as do its trends."], "members": [{"member": "VBr", "note": "The methods disagree on the spin of VBr⁻: the sextet is lower in PBE0-D3(BJ) and r²SCAN-D4, by up to 0.15 eV. The relaxed VBr⁻ is taken as the quartet in every method.", "ωB97M-V": 1.22, "PBE0-D3(BJ)": 1.0, "r²SCAN-D4": 0.91, "B2GP-PLYP-D3(BJ)": 1.19, "CCSD(T)": 1.32}, {"member": "VOBr", "ωB97M-V": 1.74, "PBE0-D3(BJ)": 1.87, "r²SCAN-D4": 2.01, "B2GP-PLYP-D3(BJ)": 1.69, "CCSD(T)": 1.8}, {"member": "VO2Br", "note": "ωB97M-V is 0.35 eV from CCSD(T) for this value, so the main value is unsure.", "ωB97M-V": 3.25, "PBE0-D3(BJ)": 3.13, "r²SCAN-D4": 2.91, "B2GP-PLYP-D3(BJ)": 2.43, "CCSD(T)": 2.89}], "agreement": {"margin": 0.05, "all methods": {"on_each_member's_sign": {"agree": 3, "disagree": 0}, "on_each_pair's_order": {"agree": 3, "disagree": 0}}, "PBE0-D3(BJ) against ωB97M-V": {"on_each_member's_sign": {"agree": 3, "disagree": 0}, "on_each_pair's_order": {"agree": 3, "disagree": 0}, "mean_difference": -0.07, "mean_absolute_difference_as_percent_of_the_mean_size": 7.6, "mean_absolute_difference_in_changes_between_members_as_percent_of_their_mean_size": 17.2}, "r²SCAN-D4 against ωB97M-V": {"on_each_member's_sign": {"agree": 3, "disagree": 0}, "on_each_pair's_order": {"agree": 3, "disagree": 0}, "mean_difference": -0.127, "mean_absolute_difference_as_percent_of_the_mean_size": 14.8, "mean_absolute_difference_in_changes_between_members_as_percent_of_their_mean_size": 30.0}, "B2GP-PLYP-D3(BJ) against ωB97M-V": {"on_each_member's_sign": {"agree": 3, "disagree": 0}, "on_each_pair's_order": {"agree": 3, "disagree": 0}, "mean_difference": -0.3, "mean_absolute_difference_as_percent_of_the_mean_size": 14.5, "mean_absolute_difference_in_changes_between_members_as_percent_of_their_mean_size": 38.9}, "CCSD(T) against ωB97M-V": {"on_each_member's_sign": {"agree": 3, "disagree": 0}, "on_each_pair's_order": {"agree": 3, "disagree": 0}, "mean_difference": -0.0667, "mean_absolute_difference_as_percent_of_the_mean_size": 8.4, "mean_absolute_difference_in_changes_between_members_as_percent_of_their_mean_size": 22.7}}}, {"quantity": "the peak of the total cross section for ionisation by electrons, in Å²", "methods_and_checks": ["The binary-encounter-Bethe (BEB) model, on PySCF's Hartree–Fock orbitals with its threshold moved to DFT's ionisation energy, or on G₀W₀'s levels from ωB97X-D3(BJ). Both have core potentials beyond Ne. On 1 measured peak cross section of a transition metal's compound, BEB on Hartree–Fock's levels is off by 0.30 Å² (2.0%), but that is too few to judge."], "members": [{"member": "VBr", "BEB on Hartree–Fock's levels": 10.0, "BEB on G₀W₀'s levels": 9.44}, {"member": "VOBr", "BEB on Hartree–Fock's levels": 8.92, "BEB on G₀W₀'s levels": 9.67}, {"member": "VO2Br", "BEB on Hartree–Fock's levels": 9.0, "BEB on G₀W₀'s levels": 10.3}], "agreement": {"BEB on G₀W₀'s levels against BEB on Hartree–Fock's levels": {"on_each_member's_sign": {"agree": 3, "disagree": 0}, "on_each_pair's_order": {"agree": 1, "disagree": 2}, "mean_difference": 0.497, "mean_absolute_difference_as_percent_of_the_mean_size": 9.3, "mean_absolute_difference_in_changes_between_members_as_percent_of_their_mean_size": 172.2}}}, {"quantity": "the mean static electronic polarisability, in Å³", "methods_and_checks": ["ωB97M-V without its VV10 term, in PySCF, with all electrons in x2c-TZVPPall and diffuse functions. The polarisability is the electronic part alone, from the dipole in small static fields. The check that follows covers only the members that are marked as within it. On 16 measured polarisabilities (of hydrides, halides, three metallocenes and OsO4), ωB97M-V is off by a mean of 0.31 Å³ (3.6%), which passes the limit of 6% that was set beforehand, as do its trends."], "members": [{"member": "VBr", "ωB97M-V": 12.6}, {"member": "VOBr", "ωB97M-V": 8.1}, {"member": "VO2Br", "ωB97M-V": 8.7}]}]}